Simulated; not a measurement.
{"formula": "K3Nb2AsSe11", "space_group": "Cc", "property": "the band gap in LAK, TASK, mTASK or HLE17, semilocal stand-ins for a hybrid", "method": {"name": "a meta-GGA made for gaps, starting from the crystal as relaxed in r²SCAN+rVV10", "program": "VASP 6.6.1", "settings": {"functional": "TASK"}, "run_in": "TASK", "in_general": "Each meta-GGA is self-consistent on the ground state's structure and magnetic order, without spin–orbit coupling. Against measured gaps, our mean signed errors for s–p semiconductors and for insulators over 4.5 eV were: TASK +0.1 and −0.5 eV, mTASK +0.4 and +0.5, LAK −0.2 and −2.4, HLE17 −0.3 and −1.7, and r²SCAN −0.6 and −2.5. All were low for oxides with empty d shells, and TASK averaged −0.7 in oxides and fluorides. VASP gives the levels, and our own scripts find the band edges. Any check in GPAW calls Libxc through a wrapper of our own for LAK and HLE17, and makes some of its PAW files afresh."}, "structure": {"cell": {"a": 14.928, "b": 12.868, "c": 9.944, "beta": 100.68}, "sites": [["K", "4a", 0, 0.0687, 0], ["K", "4a", 0.1174, 0.4192, 0.7527], ["K", "4a", 0.2453, 0.0758, 0.6643], ["Nb", "4a", 0.1996, 0.2265, 0.2715], ["Nb", "4a", 0.3851, 0.2927, 0.0865], ["As", "4a", 0.4619, 0.1501, 0.8164], ["Se", "4a", 0.0391, 0.1704, 0.6717], ["Se", "4a", 0.0881, 0.3115, 0.0707], ["Se", "4a", 0.1184, 0.3494, 0.4265], ["Se", "4a", 0.127, 0.0751, 0.3305], ["Se", "4a", 0.2031, 0.2017, 0.0107], ["Se", "4a", 0.2995, 0.4658, 0.0251], ["Se", "4a", 0.3088, 0.4064, 0.2503], ["Se", "4a", 0.3334, 0.2465, 0.4824], ["Se", "4a", 0.3695, 0.1548, 0.293], ["Se", "4a", 0.393, 0.3168, 0.8251], ["Se", "4a", 0.3957, 0.0916, 0.0096]], "relaxed_in": "r²SCAN+rVV10", "starting_structure": "a measured one from the Crystallography Open Database"}, "values": {"band_gap_in_TASK_in_eV": 1.76, "excess_of_the_least_direct_gap_over_the_band_gap_in_TASK_in_eV": 0.04}, "notes_on_the_results": {"notes": ["Band gap in TASK, by VASP, on the structure that r²SCAN+rVV10 gave: 1.76 eV, indirect, from a point near k = (0.4, 0, 0.38) to a point near k = (0.84, 0, −0.58). At their nearest, the two edges' k-points lie 0.19 Å⁻¹ apart. The least direct gap is 1.80 eV, at a point near k = (0.58, 0.06, 0.39). Here k is in the reciprocal axes of the conventional cell.", "Band gap in r²SCAN+rVV10 itself, by our DFT code in the ground state: 1.42 eV, indirect, from a point near k = (0, 0.6, 0) to a point near k = (0.85, 0, −0.54)."]}, "run_times": {"this_calculation": ["VASP, TASK ground state and band-edge search (34 atoms, 12 k-points): 66 min on 16 vCPUs (AMD EPYC)."]}}